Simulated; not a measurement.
{"formula": "Rb2HgTiS4", "space_group": "Fddd", "property": "Bader charges", "method": {"name": "r²SCAN+rVV10, with Bader's analysis of the density", "program": "our DFT code", "known_error": "In our tests on over 100 crystals, our DFT code's and VASP's mean charges of an element differed by 0.01 e in the median, and by about 0.3 e at most, in perchlorates, where our DFT code's match a calculation with all the electrons."}, "notes": ["A Bader charge is not an oxidation state: in a salt it's usually smaller, and in an alloy it also counts how the atoms share the space.", "Our own script averages the atoms' charges, and gives any maximum of the density on a bond between two like atoms of a non-metal or metalloid to those atoms.", "The values leave out spin–orbit coupling.", "The remaining notes are on the crystal's structure and ground state.", "The gap in r²SCAN+rVV10 is typically 20 to 30% too narrow, by our tests."], "structure": {"origin_choice": 2, "cell": {"a": 5.889, "b": 13.465, "c": 23.457}, "sites": [["Rb", "16g", 0.125, 0.125, 0.3029], ["Hg", "8a", 0.125, 0.125, 0.125], ["Ti", "8b", 0.125, 0.125, 0.625], ["S", "32h", 0.0918, 0.2739, 0.8189]], "relaxed_in": "r²SCAN+rVV10", "starting_structure": "a calculated one from the Alexandria database"}, "values": {"mean_charges_e": {"Rb": 0.85, "Hg": 0.37, "Ti": 1.76, "S": -0.96}, "mean_basin_volumes_Å3": {"Rb": 30.0, "Hg": 24.5, "Ti": 10.0, "S": 34.5}}, "ground_state": {"method": "r²SCAN+rVV10", "program": "our DFT code", "energy_above_hull_meV_per_atom": 50, "magnetic_order": "none"}, "run_times": {"this_property": ["Our DFT code, r²SCAN+rVV10 single point with Bader charges (16 atoms, 120 k-points): 21 s on 16 vCPUs (Intel Xeon)."]}}